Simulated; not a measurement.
{"formula": "LaYO3", "space_group": "Pnma", "property": "thermal expansion", "method": {"name": "harmonic phonons by finite displacements in r²SCAN", "program": "Our DFT code for the forces and phonopy 4.13 for the interpolation, with our own scripts for the force constants and sums", "known_error": "In our tests of r²SCAN, 11 of 136 crystals with a measured structure had an imaginary mode, and in 7 crystals whose lowest mode was at 20i to 73i cm⁻¹, VASP's lay within 9 cm⁻¹ of it."}, "notes": ["Wavevectors q are in the reciprocal axes of the conventional cell.", "The remaining notes are on the crystal's structure and ground state.", "The gap in r²SCAN is typically 20 to 30% too narrow, by our tests."], "structure": {"cell": {"a": 6.089, "b": 8.526, "c": 5.884}, "sites": [["La", "4c", 0.049, 0.25, 0.4843], ["Y", "4a", 0, 0, 0], ["O", "4c", 0.4405, 0.25, 0.6296], ["O", "8d", 0.1937, 0.569, 0.692]], "relaxed_in": "r²SCAN", "starting_structure": "a calculated one from the Materials Project"}, "values": {"mean_linear_expansion_at_300_K_1e-6_per_K": null}, "ground_state": {"method": "r²SCAN", "program": "our DFT code", "energy_above_hull_meV_per_atom": 16, "magnetic_order": "none"}, "notes_on_the_results": {"notes": ["No expansion was calculated, since the quasi-harmonic approximation needs every phonon to be real.", "There are imaginary modes at 1 of the 8 wavevectors that were calculated. The lowest calculated mode is 15i cm⁻¹ at q = (1/2, 0, 1/2). It has 60% of its kinetic energy on La, 28% on O and 11% on Y, and moves the atoms mostly along b. O moves furthest. So the crystal would probably distort at 0 K, unless zero-point motion prevents it. Heat can make such a structure stable, which harmonic phonons can't show."]}, "run_times": {"this_property": ["Our DFT code, r²SCAN single point, 21 runs (20 atoms, 32 k-points): 14 to 24 s each on 4 vCPUs (AMD EPYC), summing to 7.4 min.", "Our DFT code, r²SCAN single point, 60 runs (40 atoms, 16 k-points): 11 to 20 s each on 16 vCPUs, summing to 15 min.", "Our DFT code, r²SCAN DFPT permittivity and Born charges with their ground state (20 atoms, 36 k-points, further k-points of its own for the field's response): 12 s on 16 vCPUs (AMD EPYC).", "phonopy, phonon spectrum and thermal properties from given force constants (20 atoms): 4 s on 4 vCPUs (AMD EPYC).", "phonopy, phonon density of states from given force constants (20 atoms): 2 s on 4 vCPUs (AMD EPYC).", "Together these used 4.6 vCPU-hours."]}}